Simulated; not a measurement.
{"formula": "TaCo4Zn3", "space_group": "I4/mmm", "property": "magnetocrystalline anisotropy and orbital moments", "method": {"name": "r²SCAN with spin–orbit coupling, in the projected form, by second variation, summed by tetrahedra, without the spins' canting", "program": "dft", "known_error": "On 20 ferromagnetic metals in our tests, given their measured structures and orders, it had the measured easy direction for 16 and the anisotropy constant within a factor of two for 10, but another order can reverse its sign. r²SCAN has no unique form for spins that can tilt. On 60 random magnets with small cells, in the DFT code but with smearing, older PAW data and coarser k-meshes, the spin–orbit part in its multicollinear form, which we trust less, differed from the projected form's by a median of 21%, and had the other sign for 6."}, "notes": ["With so heavy an element, second variation can be a third off a self-consistent result.", "The anisotropy is for 0 K, and includes the dipolar energy. We haven't tested the orbital moments against measurements.", "The remaining notes are on the crystal's structure and ground state.", "r²SCAN puts the magnetic metals Cr, Fe and Co too low in energy beside many of their compounds, so one that has been made can seem unstable, most of all where that element is among its competing phases.", "r²SCAN can give a metal moments that are too large, or that the real one lacks, and can choose the wrong order."], "caution": "The crystal's structure or ground state is in some doubt; see the notes after the results.", "values": {"anisotropy_constant_MJ_per_m3": 0.59, "anisotropy_energy_meV_per_magnetic_atom": 0.091, "easy_axis": "[1 −1 0]", "hard_axis": "[110]", "direction_is_clear_of_the_k_point_error": true, "orbital_moments_μB": {"spins along [1 −1 0]": {"Co": 0.068}, "spins along c": {"Co": 0.061}}}, "structure": {"cell": {"a": 4.144, "c": 11.516}, "sites": [["Ta", "2a", 0, 0, 0], ["Co", "8g", 0, 0.5, 0.1274], ["Zn", "2b", 0, 0, 0.5], ["Zn", "4e", 0, 0, 0.2527]], "relaxed_in": "r²SCAN", "starting_structure": "a calculated one from the Alexandria database"}, "ground_state": {"method": "r²SCAN", "program": "dft", "energy_above_hull_meV_per_atom": 67, "magnetic_order": "antiferromagnetic"}, "notes_on_the_results": {"notes": ["In the calculated order, spins are opposed in all of the Co–Co pairs at 2.82 Å and in 2/5 at 2.93 Å. The real crystal's pattern can be another.", "Spin–orbit coupling is added to the collinear state by second variation. In r²SCAN the spin moments within atomic spheres are Co ±1.29 μB.", "The easiest direction is [1 −1 0]. Spins along c cost 0.091 meV per magnetic atom more, and along [110], the hardest, 0.127. The barrier between the first two is K = 0.59 MJ/m³, to within about 0.01 from the k-points and how they are summed. The order has less symmetry than the crystal, and this is for the domain whose spins are reversed by the shortest step along [1 −1 1] and kept by that along [111].", "In meV per magnetic atom, the energy along c less that along [1 −1 0] is made of +0.083 from spin–orbit coupling in second variation with smearing, +0.002 from removing the smearing and +0.006 from the dipolar fields between the atoms (without a sample's shape). Half the change in each element's spin–orbit energy is Ta −0.030, Co +0.110, Zn +0.007. That splits what two elements cause together equally between them, and would add up to the first part if second order were exact.", "Orbital moments are means over a site's atoms, projected on orthogonalised (Löwdin) atomic orbitals, in second variation, and positive where parallel to the atom's spin.", "The dipolar part is summed over the spin density of the run without spin–orbit coupling. It leaves out each atom's field on itself, taking an atom to be all the points that lie nearest to it. With touching spheres as the atoms, it would be +0.005 meV per magnetic atom, in place of +0.006.", "In its projected form, r²SCAN sees the spin density only along the direction that is being tested, so a tilt of the spins away from that direction has no exchange field. Symmetry lets the spins cant when they lie along some of these directions. The projected form leaves out the energy of that canting, which can exceed the whole anisotropy, and reverse its sign.", "The finest k-mesh has 2,400 points. The directions' energies are summed on it by tetrahedra, which have no smearing but converge more slowly with the k-mesh. The density, the spin and orbital moments and the elements' shares have a Gaussian smearing of 0.1 eV. The PAW data and the cutoff, of 561 eV, are the defaults of the DFT code.", "The remaining notes are on the crystal's structure and ground state.", "In its magnetic order, a distortion strains the crystal by up to 2.1%, which is averaged out in the structure that is given."]}, "run_times": {"this_property": ["r²SCAN single point (16 atoms, 300 k-points, spin-polarised): 38 s on 8 vCPUs (Intel Xeon).", "NumPy and SciPy, dipolar sum over the spin density: 5 s on 8 vCPUs (Intel Xeon).", "r²SCAN single point with force-theorem magnetic anisotropy, continued from the converged state (16 atoms, 300 k-points, 2,400-point k-mesh for the non-self-consistent bands, spin-polarised): 5.7 min on 8 vCPUs (Intel Xeon).", "Together these used 51 vCPU-minutes."]}}